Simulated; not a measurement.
{"formula": "Ba3SrRhO6", "space_group": "R-3c", "property": "lattice thermal conductivity", "of": {"temperature_K": 300}, "method": {"name": "the phonons' Boltzmann equation with three-phonon, four-phonon and isotope scattering but none by electrons or spins, and wave-like tunnelling between branches, on forces from r²SCAN", "program": "The DFT code, phono3py 4.13 and FourPhonon 1.3, with our own scripts for the force constants", "known_error": "In our test of r²SCAN near 300 K on 44 crystals that are bonded in three dimensions, it lay typically 13% above single crystals' measured values and 50% above polycrystals', and one in ten was off by a factor of 2. None of those was a metal or a magnet, or held hydrogen."}, "notes": ["Ba and Sr are ordered here on sites with like surroundings, over which a real sample may mix them at random. The conductivity is the ordered model's. Scattering by disorder is left out, so the disordered alloy's may be several times lower, above all where it mixes unlike masses.", "The conductivity is a mean over directions, for the perfect lattice as it is at 0 K, whether or not that survives to this temperature.", "The force constants were fitted to the forces in 62 randomly displaced supercells, without the long-range forces of Born charges, which need a gap.", "In r²SCAN the crystal has no gap, or one of under 0.1 eV. Heat that electrons carry, which is most of a good metal's, is left out, and so is their scattering of phonons. In our test, InAs, InSb and black phosphorus, whose calculated gaps are under 0.1 eV, came within 13% of their measured conductivities. Cu, TiC and θ-TaN came within 15% of the lattice's part in published calculations that have that scattering, but W was 4 times as high. Al was about 2 to 3.5 times as high as published even without it. TiN, HfN, TaC and NbC, which were checked for their high values, were 4 to 9 times as high as published lattice parts.", "The strongest bonds set the cubic forces' share, which says little of a loosely held atom.", "The carriers' medians are weighted by the heat that each mode carries, and that of the free path needn't be the product of the other two. These medians follow whichever modes still carry the heat, so more scattering can raise them.", "Branches are counted from the lowest at each wavevector.", "The phonons' mesh has 375 wavevectors, and a listed mode's share of the heat is that of all its equivalent wavevectors together. The modes nearest Γ also stand for the longer waves that the mesh misses, so their shares, and those of the lowest frequencies, depend on the mesh.", "Tunnelling between branches is in the conductivity, and is left out of the shares of the heat and of the medians.", "The heat capacity and the diffusivity too are the vibrations' alone.", "The supercells' electrons are smeared by 0.2 eV, which weakens any anomaly that comes from the Fermi surface.", "Wavevectors q are in the reciprocal axes of the conventional cell.", "The remaining notes are on the crystal's structure and ground state.", "r²SCAN can choose the wrong magnetic order, or give one to a crystal that really has none."], "caution": "The crystal's structure or ground state is in some doubt; see the notes after the results.", "values": {"conductivity_W_per_m_K": 3.7, "conductivity_by_axis_W_per_m_K": {"a": 3.2, "b": 3.2, "c": 4.6}, "isotopically_pure_conductivity_W_per_m_K": 3.7, "conductivity_in_100_nm_grains_W_per_m_K": 2.8, "conductivity_by_axis_within_one_100_nm_grain_W_per_m_K": {"a": 2.3, "b": 2.3, "c": 3.6}, "frequency_below_which_heat_is_carried_in_100_nm_grains_cm-1": {"50%": 66, "90%": 198}, "percent_of_heat_by_the_lowest_three_branches_in_100_nm_grains": 55, "lattice_thermal_diffusivity_mm2_per_s": 1.7, "isochoric_heat_capacity_MJ_per_m3_K": 2.17, "heat_carriers": {"median_free_path_nm": 22, "median_speed_km_per_s": 2.5, "median_lifetime_ps": 8.7, "percent_of_heat_capacity_that_carries_half_the_heat": 1.2}, "frequency_below_which_heat_is_carried_cm-1": {"50%": 55, "90%": 161}, "percent_of_heat_by_frequency_cm-1": {"0 to 50": 45, "50 to 100": 31, "100 to 150": 13, "150 to 200": 4, "200 to 250": 1, "250 to 300": 0, "over 300": 5}, "percent_of_heat_by_branch": {"1": 20, "2": 22, "3": 22, "4": 4, "5": 2, "6": 1, "7 to 66": 29}, "modes_that_carry_the_most_heat": [{"branch": 3, "at": "q = (1/5, 0, 0)", "equivalent_wavevectors": 6, "frequency_cm-1": 36, "speed_km_per_s": 4.5, "lifetime_ps": 28, "percent_of_heat": 6.1}, {"branch": 1, "at": "q = (1/5, 0, 0)", "equivalent_wavevectors": 6, "frequency_cm-1": 19, "speed_km_per_s": 2.5, "lifetime_ps": 51, "percent_of_heat": 3.3}, {"branch": 3, "at": "q = (0, 0, 1/5)", "equivalent_wavevectors": 2, "frequency_cm-1": 29, "speed_km_per_s": 5.1, "lifetime_ps": 39, "percent_of_heat": 2.6}, {"branch": 2, "at": "q = (1/5, 0, 1/5)", "equivalent_wavevectors": 6, "frequency_cm-1": 27, "speed_km_per_s": 2.8, "lifetime_ps": 38, "percent_of_heat": 2.5}, {"branch": 3, "at": "q = (0, 1/5, 1/5)", "equivalent_wavevectors": 6, "frequency_cm-1": 45, "speed_km_per_s": 4.4, "lifetime_ps": 15, "percent_of_heat": 2.5}, {"branch": 2, "at": "q = (0, 1/5, 1/5)", "equivalent_wavevectors": 6, "frequency_cm-1": 27, "speed_km_per_s": 2.7, "lifetime_ps": 39, "percent_of_heat": 2.5}, {"branch": 2, "at": "q = (1/5, 0, 0)", "equivalent_wavevectors": 6, "frequency_cm-1": 21, "speed_km_per_s": 2.7, "lifetime_ps": 31, "percent_of_heat": 2.4}, {"branch": 3, "at": "q = (1/5, 0, 1/5)", "equivalent_wavevectors": 6, "frequency_cm-1": 44, "speed_km_per_s": 4.4, "lifetime_ps": 15, "percent_of_heat": 2.4}], "heat_capacity_weighted_anharmonic_linewidth_percent_of_frequency": 2.6, "cubic_forces_at_classical_thermal_displacements_percent_of_harmonic": 16, "four_phonon_percent_of_heat_carrying_phonons_scattering": 4, "tunnelling_percent_of_conductivity": 9}, "structure": {"cell": {"a": 10.25, "c": 12.113}, "sites": [["Ba", "18e", 0.3651, 0, 0.25], ["Sr", "6a", 0, 0, 0.25], ["Rh", "6b", 0, 0, 0], ["O", "36f", 0.02, 0.172, 0.4002]], "relaxed_in": "r²SCAN", "starting_structure": "a guess, made by putting other elements into another crystal's structure, and relaxing or resizing it with learned potentials"}, "ground_state": {"method": "r²SCAN", "program": "dft", "energy_above_hull_meV_per_atom": 0, "magnetic_order": "ferromagnetic", "kind_of_order_is_decided_in_this_method": false}, "notes_on_the_results": {"notes": ["The forces are those of the ferromagnetic state that was calculated, at 0 K. Its spins then have less symmetry than the crystal, so the fit averages the force constants over their domains, and misses the harmonic forces by 4.7%. Heat that the spins carry is left out, and so is their scattering of phonons. That scattering would lower the lattice's part, above all where the spins are disordered.", "The conductivity would be 3% higher without four-phonon scattering, and unchanged in the relaxation-time approximation.", "Our own correction for the longest sound waves, which phono3py's mesh samples poorly, gives 11% of the conductivity.", "The grains' walls are taken to scatter every phonon. The conductivity in grains includes 0.33 W/(m K) of tunnelling, which was calculated again with the walls' scattering added to the modes' widths. The values by axis within one grain include tunnelling.", "Tunnelling isn't calculated again for the mean values without four-phonon scattering and with one isotope of each element, but is held at 0.33 W/(m K).", "By the fitted force constants, the lowest optical mode at Γ is 79 cm⁻¹, with 56% of its kinetic energy on Ba and 36% on Sr; and the lowest mode of the waves that double the cell, at q = (1/2, 0, 1/2), is 55 cm⁻¹, moving the atoms mostly perpendicular to c, with 66% of its kinetic energy on Ba and 16% on Sr. A mode can be low because its atoms are heavy, so these shares needn't show which atom is held most loosely.", "A separate calculation of its harmonic spectrum, by frozen waves, found no imaginary mode at its own wavevectors.", "The remaining notes are on the crystal's structure and ground state.", "The magnetic order is undecided, since the lowest states are too close to rank with confidence.", "A distortion to a lower symmetry strains the crystal by up to 0.6% and shifts atoms by up to 0.04 Å, which is averaged out in the structure that is given.", "Without a U, the gap in r²SCAN of a compound with moments on an open d shell can be several times too narrow.", "The ground state leaves out spin–orbit coupling, which is strong on Rh, and can change or remove the moments, and with them the order and any gap."]}, "run_times": {"this_property": ["Drawing of randomly displaced supercells: 2 s on 4 vCPUs (AMD EPYC).", "r²SCAN single point, 68 runs (spin-polarised): from 67 s (66 atoms, 18 k-points) to 9.8 min (110 atoms, 36 k-points) on 16 vCPUs (AMD EPYC), summing to 3.2 h.", "phono3py and FourPhonon, phonon Boltzmann transport with three-phonon scattering and randomly sampled four-phonon processes, after a fit of force constants to given forces (22 atoms, 375 three-phonon q-points): 5.5 min on 16 vCPUs (Intel Xeon).", "Together these used 52 vCPU-hours."]}}